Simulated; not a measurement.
{"formula": "Ca3Cu7Ga2", "space_group": "R-3m", "property": "orbital make-up of the electronic states", "method": {"name": "r²SCAN, with Löwdin's projections of the states", "program": "our DFT code", "known_error": "In our tests on 61 crystals, our DFT code and VASP agreed within 0.05 eV on a centre and 1 point on a share nine times in ten, but another choice of orbitals often changes a share by 10 to 60% of itself, and typically moves a centre by 0.1 eV, or by 0.3 for an early metal's d and 0.7 for a metal's p."}, "notes": ["Our DFT code projects the states on free atoms' orbitals, made orthogonal by Löwdin's method, and our own script averages over energy, so counts and shares are approximate.", "A shell's centre is the mean energy of the middle 80% of its filled states, over all its element's atoms, and its marks are the means around their 10% and 90% points. Its count includes its share of the bonds, so a formally empty shell has one too.", "Energies are from the Fermi level, and states are counted down to −12 eV, or −17 for Ga 4s and Ga 4p. A shell may have gaps between its marks, so its centre is a mean and needn't be a level. Weight in a distant band can pull a mark far out, and the centre too.", "Densities of states are of both spins, and are converged to about 5%, except beside narrow peaks and in dips. Those at the Fermi level are averaged over about 0.1 eV, so beside a steep edge they take in its tail.", "The empty d shell of Ca is projected on for the shares, and not for the counts.", "The d shell of Ca is wide enough to take in part of the neighbours' states, so its weight at the Fermi level can be too high."], "caution": "Some of these results are doubtful; see the notes after them.", "values": {"filled_shells": {"Cu 3d": {"electrons_per_atom": 9.8, "centre_eV": -3.23, "lower_mark_eV": -4.1, "upper_mark_eV": -2.4}, "Ga 4s": {"electrons_per_atom": 1.4, "centre_eV": -6.63, "lower_mark_eV": -9.4, "upper_mark_eV": -1.5}, "Ga 4p": {"electrons_per_atom": 2.8, "centre_eV": -3.38, "lower_mark_eV": -7.0, "upper_mark_eV": -0.6}}, "states_at_the_fermi_level_per_eV_per_atom": 0.42, "mean_states_per_eV_per_atom_in_ranges_from_the_fermi_level": {"−1.5 to 0 eV": 0.39, "−0.3 to 0 eV": 0.44, "0 to 0.3 eV": 0.48, "0 to 1.5 eV": 0.42}, "shares_at_the_fermi_level_percent": {"Ca 3d": 29, "Ga 4p": 15, "Cu 3d": 13, "Ga 4s": 3, "the rest": 40}, "states_at_the_fermi_level_per_eV_per_atom_of_its_element": {"Ca 3d": 0.49, "Cu 3d": 0.092, "Ga 4s": 0.075, "Ga 4p": 0.38}}, "structure": {"cell": {"a": 5.259, "c": 24.736}, "sites": [["Ca", "3a", 0, 0, 0], ["Ca", "6c", 0, 0, 0.1426], ["Cu", "3b", 0, 0, 0.5], ["Cu", "18h", 0.1636, 0.8364, 0.415], ["Ga", "6c", 0, 0, 0.331]], "relaxed_in": "r²SCAN", "starting_structure": "a calculated one from the Alexandria database"}, "ground_state": {"method": "r²SCAN", "program": "our DFT code", "energy_above_hull_meV_per_atom": 65, "magnetic_order": "none"}, "notes_on_the_results": {"notes": ["Within 1.5 eV of the Fermi level the density of states, per eV and atom and averaged over about 0.1 eV, is highest (0.51) at +0.35 eV. Within 1.5 eV of the Fermi level it is lowest (0.26) at −0.75 eV.", "The rest of the states lies in shells that aren't named, such as most elements' outer s, or in no orbital, as between the atoms. At the Fermi level it is so large that the named shells are a poor description. Most metals' empty p shells aren't projected on, so their neighbours' counts and shares take in part of that weight."]}, "run_times": {"this_property": ["Our DFT code, r²SCAN single point with density of states, 2 runs (12 atoms, 8×8×8 k-mesh, 15×15×15 k-mesh for the density of states): 41 to 62 s each on 16 vCPUs.", "Of these, the runs added for the analysis of the shells (methods run: r²SCAN) used 17 vCPU-minutes.", "Of these, the runs added for the analysis of the Fermi level (methods run: r²SCAN) used 11 vCPU-minutes.", "A calculation may also rest on runs that weren't added for it."]}}